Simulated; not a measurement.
{"step": "RuCl* + H* → Ru* + HCl*", "face": "RuAl(100)", "about": "Part of a network of reactions for the thermal atomic layer deposition of RuAl on itself. The slab was cut from the crystal at rev-vdW-DF2's lattice (a = 2.993 Å), and is 8.8 Å thick, with its lowest 57% of atoms held and Al outermost. In rev-vdW-DF2 it had the lowest surface energy of 8 endings of 5 low-index faces that aren't polar, each in its smallest cell, at chemical potentials midway between those of the film's equilibria with its two neighbouring solids. In rev-vdW-DF2's tests of this slab with Cl, CO and an adatom, a finer k-mesh than the energies' moved an energy of adsorption by up to 0.02 eV (0.9%), a wider cell (where the site was the same) by 0.02 eV (0.9%), and more held layers by 0.02 eV (1.2%), where the percentages are of those energies' mean size.", "method": "Plane-wave PAW DFT in our DFT code. rev-vdW-DF2 made the structures and vibrations, from starts that learned potentials proposed, and r²SCAN+rVV10, optB88-vdW and RPBE are single points on those structures. optB88-vdW is close kin to rev-vdW-DF2, so their agreement shows little, and RPBE has no dispersion, so it binds large fragments too weakly. A star marks what is adsorbed. Each fragment is alone in its cell on a clean face, where a film that grows is crowded and rough. Energies are electronic, with no zero-point energy unless they say so. The slab is Al48Ru36, with its lowest 48 atoms held, in a cell of 1.07 nm² by 25 Å, with a dipole correction. Its k-mesh is 2×2 shifted for structures and 3×3 for energies, which are extrapolated from a Gaussian smearing of 0.2 eV. Each energy had a search for lower electronic states. rev-vdW-DF2's also tested for a magnet, and the other methods have spin only where it found one. Reactants and products are each at their lowest found, and apart, from runs that aren't among those timed here.", "search": "The learned potential PET-MAD began 36 scans and 80 guesses with the bonds half made, and refined the lowest.", "known_errors": ["Against 9 binding energies of H, O and small molecules on Ru, Rh and Ir, derived from measurements, the mean absolute error was 0.33 eV (29% of the mean size) in rev-vdW-DF2, 0.49 (43%) in r²SCAN+rVV10, 0.33 (29%) in optB88-vdW and 0.29 (25%) in RPBE. In rev-vdW-DF2, all of them were too strong. RPBE's error is mostly that of NH₃ and two alkanes, which it binds too weakly or not at all. In rev-vdW-DF2, 7 differences between them of over 0.2 eV (0.61 on average) were 25% off, and 100% had the right sign. So rev-vdW-DF2 missed our pass mark (0.2 eV and 25%, with differences under 50% off and 85% right in sign). Trends between faces are barely tested. No measured case had a halogen, a precursor or a large ligand, or was on Mo or a compound.", "In all 26 whole reactions that were checked against tabulated enthalpies (of metal halides, carbonyls and RuO₄), all four methods put the way from the gaseous precursor to the film too far uphill, by a mean 1.6 to 1.9 eV a molecule (47% to 57% of the mean size). Their spread doesn't show this error, and how it's shared among the steps is unknown.", "A random 162 steps were searched again on PET-MAD alone, about three times as hard and from another seed. In rev-vdW-DF2 its top was over 0.1 eV lower (about 14% of a typical barrier) in 24, and that much higher in 11. Only 10 of the lower ones were converged saddles that lead to the products, and those were at most 0.5 eV lower.", "As a test of the program alone, VASP made r²SCAN+rVV10 single points on the same structures for 1099 steps of smaller fragments without spin. Its barriers differed from our DFT code's by a mean 0.004 eV (0.6% of their mean size), and by at most 0.03."], "outcome": "Its barrier is unknown, which doesn't show that the step is slow. The search with the potential found no path from these reactants to these products.", "reaction_energy_eV": {"rev-vdW-DF2": 1.89, "r²SCAN+rVV10": 1.86, "optB88-vdW": 1.98, "RPBE": 1.88, "range": "0.12 eV, 6% of their mean size (0.12 eV without RPBE)", "signs": "agree"}, "run_times": ["a search for a fragment's poses with the learned potential PET-MAD (86 atoms): 131 s on 16 vCPUs (AMD EPYC).", "a search for a step's saddles with the learned potential PET-MAD (87 atoms): 1,130 s on 16 vCPUs (AMD EPYC)."]}